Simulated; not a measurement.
{"material": "amorphous Ti₀.₈Ga₀.₂O₁.₆₃N₀.₁₈ on GaN", "family": "amorphous insulators on GaN and silicon carbide", "design": {"channel": "GaN", "host": "Ti", "guest": "Ga", "share": 0.2, "nitrogen": 0.1}, "what": "one periodic stack of amorphous Ti₀.₈Ga₀.₂O₁.₆₃N₀.₁₈ and GaN(0001), with two interfaces", "formula": "Ga128Ti32H18N128O73", "method": "Quenched from the melt with the learned potential PET-MAD, and partly relaxed in r²SCAN with the channel's inner planes held. The barriers use this stack's line-up, HSE06 edges for the channel, and dielectric-dependent PBE0 edges for the vibrating glass. The channel is two mirrored halves, whose backs are capped with hydrogen and face each other across a gap.", "check_against_measurements": {"summary": "Barriers for holes were compared with 18 photoemission values from three groups, mostly of simple oxides on GaN. A change of insulator within one group's values was 0.63 eV off, against 1.03 eV for predicting no change, but among the metal oxides alone it was hardly better than predicting no change. Barriers for electrons failed the same check (1.6 eV off, no better than no change), and oxynitrides, the interface's own dipole and the other properties are unchecked.", "properties": {"barrier for holes": {"bar": "missed, with an error in a change of 0.63 eV, where 0.5 was allowed and predicting no change gives 1.03", "least_change_taken_as_resolved": "0.65 eV"}}, "failed": {"barrier for electrons": "an error in a change of 1.63 eV, against a bar of 0.50 and 1.60 for predicting no change"}}, "known_limit": "Against 12 measured cases on GaN and SiC, ten of this method's conduction edges were within about 0.8 eV, as often high as low. MgO's was about 3 eV too low, and that of an oxide of Al and Ti 1.5 eV too high. So a change in the barrier for electrons between insulators was no better than predicting none.", "caveats": ["By our own rule, a cell is partly crystallised if its cations' strongest Bragg peak is over half a perfect crystal's. Glassy ones have 0.15 to 0.4 of it, and some lie between.", "The hybrid's gaps of these glasses can miss those of real films by about 2 eV either way. Silica's is 9.9 eV against a measured 8.9 (Afanas'ev and Stesmans, 2000), and MgO's barriers on GaN are 2.3 eV for holes and 0.1 for electrons, against a measured 1.2 and 2.8 (Supardan and colleagues, 2019)."], "against_photoemission": "This very pair wasn't compared. In the check's TiO₂ on GaN, the insulator's conduction edge over the channel's valence edge is 0.53 eV above one group's measured value, and the barrier for holes is 0.34 eV above one group's measured value. Nitrogen moves the valence edge, and this design may miss by another amount.", "quench_ps": 13.8, "partly_crystallised": false, "strongest_bragg_peak_of_the_cations": 0.298, "barriers_ev": {"electrons": 0.479, "holes": 0.67}, "r2scan_gap_at_one_k_point_ev": 2.327, "largest_force_left_ev_angstrom": 0.104, "structure_from_learned_potential": {"lattice_angstrom": [[9.567, 5.524, 0.0], [-9.567, 5.524, 0.0], [0.0, 0.0, 45.357]], "sites_fractional": [["Ga", 0.9968, 0.503, 0.6195], ["Ga", 0.1685, 0.8362, 0.6192], ["Ga", 0.9997, 0.0031, 0.6185], ["Ga", 0.1673, 0.3319, 0.6197], ["Ga", 0.3272, 0.6616, 0.62], ["Ga", 0.3304, 0.1652, 0.6194], ["Ga", 0.4983, 0.4992, 0.6172], ["Ga", 0.6681, 0.8347, 0.6166], ["Ga", 0.4997, 0.0051, 0.6185], ["Ga", 0.6666, 0.3338, 0.6179], ["Ga", 0.8294, 0.664, 0.6167], ["Ga", 0.8306, 0.1666, 0.6185], ["N", 0.1655, 0.6674, 0.605], ["N", 0.3316, 0.0013, 0.604], ["N", 0.1662, 0.1674, 0.6041], ["N", 0.3307, 0.4992, 0.6046], ["N", 0.4956, 0.8317, 0.6066], ["N", 0.497, 0.3314, 0.6051], ["N", 0.6631, 0.6655, 0.603], ["N", 0.8344, 0.0028, 0.6036], ["N", 0.6672, 0.1673, 0.6033], ["N", 0.8333, 0.5001, 0.6031], ["N", 0.9994, 0.8347, 0.6059], ["N", 0.0009, 0.3357, 0.6068], ["Ga", 0.1665, 0.6667, 0.5618], ["Ga", 0.3331, 0.0003, 0.5614], ["Ga", 0.167, 0.167, 0.5614], ["Ga", 0.3327, 0.5, 0.5615], ["Ga", 0.4988, 0.833, 0.562], ["Ga", 0.4995, 0.3326, 0.5615], ["Ga", 0.6662, 0.6663, 0.5606], ["Ga", 0.834, 0.0009, 0.5609], ["Ga", 0.6669, 0.1667, 0.561], ["Ga", 0.8336, 0.4997, 0.5609], ["Ga", 0.0004, 0.8338, 0.5618], ["Ga", 0.0003, 0.3338, 0.5622], ["N", 0.0, 0.5, 0.5472], ["N", 0.1667, 0.8333, 0.5472], ["N", 0.0, 0.0, 0.5472], ["N", 0.1667, 0.3333, 0.5472], ["N", 0.3333, 0.6667, 0.5472], ["N", 0.3333, 0.1667, 0.5472], ["N", 0.5, 0.5, 0.5472], ["N", 0.6667, 0.8333, 0.5472], ["N", 0.5, 0.0, 0.5472], ["N", 0.6667, 0.3333, 0.5472], ["N", 0.8333, 0.6667, 0.5472], ["N", 0.8333, 0.1667, 0.5472], ["Ga", 0.0, 0.5, 0.5041], ["Ga", 0.1667, 0.8333, 0.5041], ["Ga", 0.0, 0.0, 0.5041], ["Ga", 0.1667, 0.3333, 0.5041], ["Ga", 0.3333, 0.6667, 0.5041], ["Ga", 0.3333, 0.1667, 0.5041], ["Ga", 0.5, 0.5, 0.5041], ["Ga", 0.6667, 0.8333, 0.5041], ["Ga", 0.5, 0.0, 0.5041], ["Ga", 0.6667, 0.3333, 0.5041], ["Ga", 0.8333, 0.6667, 0.5041], ["Ga", 0.8333, 0.1667, 0.5041], ["N", 0.1667, 0.6667, 0.49], ["N", 0.3333, 1.0, 0.49], ["N", 0.1667, 0.1667, 0.49], ["N", 0.3333, 0.5, 0.49], ["N", 0.5, 0.8333, 0.49], ["N", 0.5, 0.3333, 0.49], ["N", 0.6667, 0.6667, 0.49], ["N", 0.8333, 1.0, 0.49], ["N", 0.6667, 0.1667, 0.49], ["N", 0.8333, 0.5, 0.49], ["N", 0.0, 0.8333, 0.49], ["N", 1.0, 0.3333, 0.49], ["Ga", 0.1667, 0.6667, 0.4468], ["Ga", 0.3333, 1.0, 0.4468], ["Ga", 0.1667, 0.1667, 0.4468], ["Ga", 0.3333, 0.5, 0.4468], ["Ga", 0.5, 0.8333, 0.4468], ["Ga", 0.5, 0.3333, 0.4468], ["Ga", 0.6667, 0.6667, 0.4468], ["Ga", 0.8333, 1.0, 0.4468], ["Ga", 0.6667, 0.1667, 0.4468], ["Ga", 0.8333, 0.5, 0.4468], ["Ga", 0.0, 0.8333, 0.4468], ["Ga", 1.0, 0.3333, 0.4468], ["N", 0.0, 0.5, 0.4327], ["N", 0.1667, 0.8333, 0.4327], ["N", 0.0, 0.0, 0.4327], ["N", 0.1667, 0.3333, 0.4327], ["N", 0.3333, 0.6667, 0.4327], ["N", 0.3333, 0.1667, 0.4327], ["N", 0.5, 0.5, 0.4327], ["N", 0.6667, 0.8333, 0.4327], ["N", 0.5, 0.0, 0.4327], ["N", 0.6667, 0.3333, 0.4327], ["N", 0.8333, 0.6667, 0.4327], ["N", 0.8333, 0.1667, 0.4327], ["Ga", 0.0, 0.5, 0.3895], ["Ga", 0.1667, 0.8333, 0.3895], ["Ga", 0.0, 0.0, 0.3895], ["Ga", 0.1667, 0.3333, 0.3895], ["Ga", 0.3333, 0.6667, 0.3895], ["Ga", 0.3333, 0.1667, 0.3895], ["Ga", 0.5, 0.5, 0.3895], ["Ga", 0.6667, 0.8333, 0.3895], ["Ga", 0.5, 0.0, 0.3895], ["Ga", 0.6667, 0.3333, 0.3895], ["Ga", 0.8333, 0.6667, 0.3895], ["Ga", 0.8333, 0.1667, 0.3895], ["N", 0.1667, 0.6667, 0.3754], ["N", 0.3333, 1.0, 0.3754], ["N", 0.1667, 0.1667, 0.3754], ["N", 0.3333, 0.5, 0.3754], ["N", 0.5, 0.8333, 0.3754], ["N", 0.5, 0.3333, 0.3754], ["N", 0.6667, 0.6667, 0.3754], ["N", 0.8333, 1.0, 0.3754], ["N", 0.6667, 0.1667, 0.3754], ["N", 0.8333, 0.5, 0.3754], ["N", 0.0, 0.8333, 0.3754], ["N", 1.0, 0.3333, 0.3754], ["H", 0.3333, 1.0, 0.3529], ["H", 0.1667, 0.1667, 0.3529], ["H", 0.3333, 0.5, 0.3529], ["H", 0.5, 0.8333, 0.3529], ["H", 0.6667, 0.6667, 0.3529], ["H", 0.6667, 0.1667, 0.3529], ["H", 0.8333, 0.5, 0.3529], ["H", 0.0, 0.8333, 0.3529], ["H", 1.0, 0.3333, 0.3529], ["Ga", 0.0006, 0.5023, 0.0008], ["Ga", 0.1657, 0.8335, 0.9996], ["Ga", 0.0008, 0.9997, 0.9979], ["Ga", 0.1664, 0.334, 0.9991], ["Ga", 0.334, 0.6697, 0.0016], ["Ga", 0.3347, 0.1673, 0.0], ["Ga", 0.4978, 0.4971, 0.0001], ["Ga", 0.6684, 0.8363, 0.0006], ["Ga", 0.5011, 0.0011, 0.0006], ["Ga", 0.6663, 0.333, 0.0002], ["Ga", 0.8326, 0.6671, 0.0008], ["Ga", 0.835, 0.1667, 0.9983], ["N", 0.1657, 0.6676, 0.0149], ["N", 0.3332, 0.9997, 0.0143], ["N", 0.1659, 0.1677, 0.0135], ["N", 0.3321, 0.5002, 0.0136], ["N", 0.503, 0.8358, 0.0149], ["N", 0.5001, 0.3329, 0.0149], ["N", 0.6636, 0.6657, 0.0137], ["N", 0.837, 0.0029, 0.0139], ["N", 0.6696, 0.1679, 0.0138], ["N", 0.8327, 0.4999, 0.0142], ["N", 0.9992, 0.8334, 0.0144], ["N", 0.0008, 0.3344, 0.0133], ["Ga", 0.1664, 0.6671, 0.0575], ["Ga", 0.3332, 0.9998, 0.0571], ["Ga", 0.1661, 0.1664, 0.0566], ["Ga", 0.333, 0.4996, 0.057], ["Ga", 0.5009, 0.8341, 0.0575], ["Ga", 0.5, 0.333, 0.0574], ["Ga", 0.6662, 0.6665, 0.057], ["Ga", 0.8347, 0.001, 0.0567], ["Ga", 0.6676, 0.1669, 0.0569], ["Ga", 0.8332, 0.4999, 0.0572], ["Ga", 0.0002, 0.8339, 0.057], ["Ga", 0.0001, 0.333, 0.0567], ["N", 0.0, 0.5, 0.0714], ["N", 0.1667, 0.8333, 0.0714], ["N", 0.0, 0.0, 0.0714], ["N", 0.1667, 0.3333, 0.0714], ["N", 0.3333, 0.6667, 0.0714], ["N", 0.3333, 0.1667, 0.0714], ["N", 0.5, 0.5, 0.0714], ["N", 0.6667, 0.8333, 0.0714], ["N", 0.5, 0.0, 0.0714], ["N", 0.6667, 0.3333, 0.0714], ["N", 0.8333, 0.6667, 0.0714], ["N", 0.8333, 0.1667, 0.0714], ["Ga", 0.0, 0.5, 0.1145], ["Ga", 0.1667, 0.8333, 0.1145], ["Ga", 0.0, 0.0, 0.1145], ["Ga", 0.1667, 0.3333, 0.1145], ["Ga", 0.3333, 0.6667, 0.1145], ["Ga", 0.3333, 0.1667, 0.1145], ["Ga", 0.5, 0.5, 0.1145], ["Ga", 0.6667, 0.8333, 0.1145], ["Ga", 0.5, 0.0, 0.1145], ["Ga", 0.6667, 0.3333, 0.1145], ["Ga", 0.8333, 0.6667, 0.1145], ["Ga", 0.8333, 0.1667, 0.1145], ["N", 0.1667, 0.6667, 0.1286], ["N", 0.3333, 1.0, 0.1286], ["N", 0.1667, 0.1667, 0.1286], ["N", 0.3333, 0.5, 0.1286], ["N", 0.5, 0.8333, 0.1286], ["N", 0.5, 0.3333, 0.1286], ["N", 0.6667, 0.6667, 0.1286], ["N", 0.8333, 1.0, 0.1286], ["N", 0.6667, 0.1667, 0.1286], ["N", 0.8333, 0.5, 0.1286], ["N", 0.0, 0.8333, 0.1286], ["N", 1.0, 0.3333, 0.1286], ["Ga", 0.1667, 0.6667, 0.1718], ["Ga", 0.3333, 1.0, 0.1718], ["Ga", 0.1667, 0.1667, 0.1718], ["Ga", 0.3333, 0.5, 0.1718], ["Ga", 0.5, 0.8333, 0.1718], ["Ga", 0.5, 0.3333, 0.1718], ["Ga", 0.6667, 0.6667, 0.1718], ["Ga", 0.8333, 1.0, 0.1718], ["Ga", 0.6667, 0.1667, 0.1718], ["Ga", 0.8333, 0.5, 0.1718], ["Ga", 0.0, 0.8333, 0.1718], ["Ga", 1.0, 0.3333, 0.1718], ["N", 0.0, 0.5, 0.1859], ["N", 0.1667, 0.8333, 0.1859], ["N", 0.0, 0.0, 0.1859], ["N", 0.1667, 0.3333, 0.1859], ["N", 0.3333, 0.6667, 0.1859], ["N", 0.3333, 0.1667, 0.1859], ["N", 0.5, 0.5, 0.1859], ["N", 0.6667, 0.8333, 0.1859], ["N", 0.5, 0.0, 0.1859], ["N", 0.6667, 0.3333, 0.1859], ["N", 0.8333, 0.6667, 0.1859], ["N", 0.8333, 0.1667, 0.1859], ["Ga", 0.0, 0.5, 0.229], ["Ga", 0.1667, 0.8333, 0.229], ["Ga", 0.0, 0.0, 0.229], ["Ga", 0.1667, 0.3333, 0.229], ["Ga", 0.3333, 0.6667, 0.229], ["Ga", 0.3333, 0.1667, 0.229], ["Ga", 0.5, 0.5, 0.229], ["Ga", 0.6667, 0.8333, 0.229], ["Ga", 0.5, 0.0, 0.229], ["Ga", 0.6667, 0.3333, 0.229], ["Ga", 0.8333, 0.6667, 0.229], ["Ga", 0.8333, 0.1667, 0.229], ["N", 0.1667, 0.6667, 0.2432], ["N", 0.3333, 1.0, 0.2432], ["N", 0.1667, 0.1667, 0.2432], ["N", 0.3333, 0.5, 0.2432], ["N", 0.5, 0.8333, 0.2432], ["N", 0.5, 0.3333, 0.2432], ["N", 0.6667, 0.6667, 0.2432], ["N", 0.8333, 1.0, 0.2432], ["N", 0.6667, 0.1667, 0.2432], ["N", 0.8333, 0.5, 0.2432], ["N", 0.0, 0.8333, 0.2432], ["N", 1.0, 0.3333, 0.2432], ["H", 0.3333, 1.0, 0.2656], ["H", 0.1667, 0.1667, 0.2656], ["H", 0.3333, 0.5, 0.2656], ["H", 0.5, 0.8333, 0.2656], ["H", 0.6667, 0.6667, 0.2656], ["H", 0.6667, 0.1667, 0.2656], ["H", 0.8333, 0.5, 0.2656], ["H", 0.0, 0.8333, 0.2656], ["H", 1.0, 0.3333, 0.2656], ["O", 0.1993, 0.3238, 0.6605], ["O", 0.7409, 0.6901, 0.7602], ["O", 0.5039, 0.462, 0.7597], ["Ti", 0.9491, 0.0597, 0.7503], ["O", 0.9858, 0.3722, 0.9011], ["N", 0.3475, 0.0025, 0.9155], ["Ti", 0.6719, 0.6648, 0.6798], ["Ti", 0.6778, 0.9857, 0.9312], ["O", 0.9047, 0.5978, 0.7557], ["Ti", 0.6752, 0.1926, 0.6816], ["Ti", 0.2652, 0.5852, 0.8017], ["N", 0.1611, 0.8272, 0.9575], ["Ti", 0.19, 0.0166, 0.937], ["Ti", 0.5007, 0.8441, 0.7166], ["N", 0.3272, 0.1661, 0.9583], ["O", 0.3008, 0.0905, 0.8592], ["O", 0.6631, 0.32, 0.7581], ["Ti", 0.3239, 0.3356, 0.938], ["Ti", 0.8756, 0.7273, 0.7261], ["Ti", 0.0921, 0.657, 0.7465], ["N", 0.6933, 0.3416, 0.6586], ["O", 0.7924, 0.6308, 0.6563], ["O", 0.7095, 0.8373, 0.6561], ["Ga", 0.1336, 0.33, 0.8212], ["O", 0.3455, 0.7078, 0.9624], ["Ti", 0.1452, 0.5879, 0.872], ["O", 0.5101, 0.009, 0.9596], ["N", 0.7101, 0.5673, 0.7099], ["O", 0.9976, 0.5409, 0.6603], ["O", 0.1375, 0.5933, 0.7785], ["O", 0.9727, 0.109, 0.7103], ["Ti", 0.4172, 0.0875, 0.8184], ["O", 0.5112, 0.1428, 0.7079], ["Ga", 0.8095, 0.2591, 0.8833], ["O", 0.5099, 0.2698, 0.819], ["O", 0.3674, 0.1706, 0.7567], ["O", 0.223, 0.0091, 0.8045], ["O", 0.7283, 0.609, 0.862], ["O", 0.2682, 0.4212, 0.7883], ["O", 0.2808, 0.6106, 0.6612], ["O", 0.007, 0.0401, 0.6594], ["O", 0.9569, 0.0005, 0.8218], ["O", 0.8371, 0.5331, 0.9126], ["O", 0.6984, 0.8628, 0.9603], ["O", 0.994, 0.5957, 0.8626], ["Ti", 0.3481, 0.8273, 0.9364], ["Ti", 0.5748, 0.6302, 0.7418], ["Ga", 0.9947, 0.3409, 0.9407], ["O", 0.1929, 0.8477, 0.7517], ["O", 0.2069, 0.0414, 0.7096], ["O", 0.822, 0.6576, 0.9597], ["Ti", 0.5198, 0.1683, 0.9317], ["O", 0.6686, 0.1524, 0.9125], ["Ga", 0.3486, 0.0105, 0.6822], ["O", 0.136, 0.164, 0.7616], ["O", 0.4797, 0.0047, 0.8484], ["O", 0.963, 0.2391, 0.8044], ["O", 0.4815, 0.4131, 0.8579], ["O", 0.6511, 0.6313, 0.9155], ["O", 0.6647, 0.98, 0.6997], ["O", 0.0011, 0.5018, 0.9593], ["Ti", 0.5474, 0.583, 0.8814], ["Ti", 0.0267, 0.6681, 0.9367], ["O", 0.983, 0.9102, 0.7491], ["O", 0.7431, 0.5066, 0.8072], ["Ti", 0.6851, 0.4917, 0.9335], ["O", 0.8022, 0.3408, 0.7053], ["O", 0.2013, 0.8425, 0.6597], ["O", 0.4734, 0.4622, 0.9595], ["O", 0.4071, 0.7618, 0.8065], ["Ga", 0.3398, 0.9532, 0.8765], ["O", 0.5268, 0.3217, 0.9131], ["Ti", 0.5224, 0.1507, 0.7496], ["O", 0.0301, 0.85, 0.8554], ["Ti", 0.8167, 0.4866, 0.6837], ["O", 0.2962, 0.1388, 0.6604], ["N", 0.185, 0.5068, 0.8388], ["O", 0.1792, 0.2238, 0.8461], ["Ti", 0.6488, 0.4166, 0.8414], ["N", 0.4992, 0.6555, 0.7039], ["O", 0.5233, 0.7551, 0.7554], ["Ga", 0.4893, 0.8368, 0.8431], ["O", 0.5129, 0.0615, 0.7898], ["O", 0.3601, 0.4324, 0.9009], ["O", 0.834, 0.1405, 0.8589], ["O", 0.3518, 0.8424, 0.6995], ["O", 0.0025, 0.6922, 0.7054], ["Ti", 0.1854, 0.0074, 0.75], ["O", 0.8492, 0.1772, 0.9572], ["Ti", 0.1613, 0.6751, 0.6819], ["Ti", 0.8435, 0.0785, 0.8236], ["O", 0.2158, 0.1693, 0.9088], ["O", 0.4934, 0.5168, 0.6585], ["O", 0.288, 0.3521, 0.713], ["O", 0.5073, 0.8622, 0.9151], ["O", 0.8001, 0.9546, 0.9116], ["O", 0.9741, 0.796, 0.9121], ["Ti", 0.9099, 0.6915, 0.876], ["O", 0.169, 0.6735, 0.914], ["O", 0.5213, 0.7113, 0.8646], ["O", 0.7895, 0.0158, 0.7683], ["O", 0.1661, 0.3422, 0.956], ["N", 0.0041, 0.9738, 0.9563], ["Ti", 0.3135, 0.2648, 0.8748], ["O", 0.1619, 0.5912, 0.7168], ["O", 0.5059, 0.0507, 0.6574], ["O", 0.5283, 0.9749, 0.7451], ["O", 0.8075, 0.1415, 0.6594], ["O", 0.7268, 0.3392, 0.8613], ["O", 0.2881, 0.7693, 0.8641], ["Ga", 0.5844, 0.9212, 0.7803], ["Ti", 0.8224, 0.9967, 0.6816], ["Ti", 0.1155, 0.0128, 0.8349], ["O", 0.8098, 0.83, 0.7034], ["Ti", 0.7186, 0.4999, 0.7692], ["O", 0.6531, 0.3344, 0.9595], ["Ti", 0.1631, 0.1629, 0.6834], ["Ti", 0.3509, 0.5012, 0.6838], ["O", 0.6542, 0.9373, 0.8186], ["Ti", 0.8465, 0.8462, 0.9369], ["Ga", 0.3114, 0.3269, 0.7555]]}, "structure_after_r2scan": {"lattice_angstrom": [[9.567, 5.524, 0.0], [-9.567, 5.524, 0.0], [0.0, 0.0, 45.357]], "sites_fractional": [["Ga", 0.9986, 0.5039, 0.6195], ["Ga", 0.1693, 0.8367, 0.6193], ["Ga", 0.0002, 0.0055, 0.6211], ["Ga", 0.1695, 0.3333, 0.6193], ["Ga", 0.3281, 0.6621, 0.6201], ["Ga", 0.3327, 0.1661, 0.6185], ["Ga", 0.4997, 0.501, 0.6167], ["Ga", 0.6699, 0.835, 0.6177], ["Ga", 0.5008, 0.0049, 0.6185], ["Ga", 0.6679, 0.3345, 0.6181], ["Ga", 0.8304, 0.6647, 0.617], ["Ga", 0.8307, 0.1661, 0.6199], ["N", 0.1666, 0.6684, 0.6049], ["N", 0.3329, 0.0015, 0.6039], ["N", 0.1663, 0.1665, 0.6046], ["N", 0.332, 0.5005, 0.6041], ["N", 0.4976, 0.8321, 0.6067], ["N", 0.4988, 0.3331, 0.6048], ["N", 0.6651, 0.667, 0.603], ["N", 0.8363, 0.004, 0.6045], ["N", 0.6687, 0.1679, 0.6036], ["N", 0.8348, 0.5009, 0.6032], ["N", 0.0002, 0.8372, 0.6066], ["N", 0.0011, 0.3353, 0.6071], ["Ga", 0.1667, 0.6669, 0.5618], ["Ga", 0.3333, 0.0002, 0.5613], ["Ga", 0.1663, 0.1663, 0.5617], ["Ga", 0.3328, 0.5002, 0.5613], ["Ga", 0.4992, 0.8329, 0.5623], ["Ga", 0.4999, 0.3329, 0.5614], ["Ga", 0.6665, 0.6668, 0.5607], ["Ga", 0.8345, 0.0012, 0.5616], ["Ga", 0.6673, 0.1668, 0.5613], ["Ga", 0.8338, 0.4999, 0.561], ["Ga", 0.0005, 0.8347, 0.5623], ["Ga", 0.9999, 0.3336, 0.5625], ["N", 0.0, 0.5, 0.5472], ["N", 0.1667, 0.8333, 0.5472], ["N", 0.0, 0.0, 0.5472], ["N", 0.1667, 0.3333, 0.5472], ["N", 0.3333, 0.6667, 0.5472], ["N", 0.3333, 0.1667, 0.5472], ["N", 0.5, 0.5, 0.5472], ["N", 0.6667, 0.8333, 0.5472], ["N", 0.5, 0.0, 0.5472], ["N", 0.6667, 0.3333, 0.5472], ["N", 0.8333, 0.6667, 0.5472], ["N", 0.8333, 0.1667, 0.5472], ["Ga", 0.0, 0.5, 0.5041], ["Ga", 0.1667, 0.8333, 0.5041], ["Ga", 0.0, 0.0, 0.5041], ["Ga", 0.1667, 0.3333, 0.5041], ["Ga", 0.3333, 0.6667, 0.5041], ["Ga", 0.3333, 0.1667, 0.5041], ["Ga", 0.5, 0.5, 0.5041], ["Ga", 0.6667, 0.8333, 0.5041], ["Ga", 0.5, 0.0, 0.5041], ["Ga", 0.6667, 0.3333, 0.5041], ["Ga", 0.8333, 0.6667, 0.5041], ["Ga", 0.8333, 0.1667, 0.5041], ["N", 0.1667, 0.6667, 0.49], ["N", 0.3333, 1.0, 0.49], ["N", 0.1667, 0.1667, 0.49], ["N", 0.3333, 0.5, 0.49], ["N", 0.5, 0.8333, 0.49], ["N", 0.5, 0.3333, 0.49], ["N", 0.6667, 0.6667, 0.49], ["N", 0.8333, 1.0, 0.49], ["N", 0.6667, 0.1667, 0.49], ["N", 0.8333, 0.5, 0.49], ["N", 0.0, 0.8333, 0.49], ["N", 1.0, 0.3333, 0.49], ["Ga", 0.1667, 0.6667, 0.4468], ["Ga", 0.3333, 1.0, 0.4468], ["Ga", 0.1667, 0.1667, 0.4468], ["Ga", 0.3333, 0.5, 0.4468], ["Ga", 0.5, 0.8333, 0.4468], ["Ga", 0.5, 0.3333, 0.4468], ["Ga", 0.6667, 0.6667, 0.4468], ["Ga", 0.8333, 1.0, 0.4468], ["Ga", 0.6667, 0.1667, 0.4468], ["Ga", 0.8333, 0.5, 0.4468], ["Ga", 0.0, 0.8333, 0.4468], ["Ga", 1.0, 0.3333, 0.4468], ["N", 0.0, 0.5, 0.4327], ["N", 0.1667, 0.8333, 0.4327], ["N", 0.0, 0.0, 0.4327], ["N", 0.1667, 0.3333, 0.4327], ["N", 0.3333, 0.6667, 0.4327], ["N", 0.3333, 0.1667, 0.4327], ["N", 0.5, 0.5, 0.4327], ["N", 0.6667, 0.8333, 0.4327], ["N", 0.5, 0.0, 0.4327], ["N", 0.6667, 0.3333, 0.4327], ["N", 0.8333, 0.6667, 0.4327], ["N", 0.8333, 0.1667, 0.4327], ["Ga", 0.0, 0.5, 0.3895], ["Ga", 0.1667, 0.8333, 0.3895], ["Ga", 0.0, 0.0, 0.3895], ["Ga", 0.1667, 0.3333, 0.3895], ["Ga", 0.3333, 0.6667, 0.3895], ["Ga", 0.3333, 0.1667, 0.3895], ["Ga", 0.5, 0.5, 0.3895], ["Ga", 0.6667, 0.8333, 0.3895], ["Ga", 0.5, 0.0, 0.3895], ["Ga", 0.6667, 0.3333, 0.3895], ["Ga", 0.8333, 0.6667, 0.3895], ["Ga", 0.8333, 0.1667, 0.3895], ["N", 0.1667, 0.6667, 0.3754], ["N", 0.3333, 1.0, 0.3754], ["N", 0.1667, 0.1667, 0.3754], ["N", 0.3333, 0.5, 0.3754], ["N", 0.5, 0.8333, 0.3754], ["N", 0.5, 0.3333, 0.3754], ["N", 0.6667, 0.6667, 0.3754], ["N", 0.8333, 1.0, 0.3754], ["N", 0.6667, 0.1667, 0.3754], ["N", 0.8333, 0.5, 0.3754], ["N", 0.0, 0.8333, 0.3754], ["N", 1.0, 0.3333, 0.3754], ["H", 0.3333, 1.0, 0.3529], ["H", 0.1667, 0.1667, 0.3529], ["H", 0.3333, 0.5, 0.3529], ["H", 0.5, 0.8333, 0.3529], ["H", 0.6667, 0.6667, 0.3529], ["H", 0.6667, 0.1667, 0.3529], ["H", 0.8333, 0.5, 0.3529], ["H", 0.0, 0.8333, 0.3529], ["H", 1.0, 0.3333, 0.3529], ["Ga", 0.0, 0.4996, 0.0006], ["Ga", 0.1651, 0.8309, 0.9995], ["Ga", 0.0005, 0.9972, 0.9978], ["Ga", 0.1657, 0.3322, 0.9991], ["Ga", 0.334, 0.6682, 0.0013], ["Ga", 0.334, 0.165, 0.0001], ["Ga", 0.4963, 0.4942, 0.9997], ["Ga", 0.6683, 0.8341, 0.0002], ["Ga", 0.5012, 0.9994, 1.0], ["Ga", 0.6655, 0.3302, 0.0], ["Ga", 0.8316, 0.6643, 0.0005], ["Ga", 0.8346, 0.1647, 0.9981], ["N", 0.1654, 0.6652, 0.0147], ["N", 0.3333, 0.9976, 0.014], ["N", 0.1655, 0.1661, 0.0133], ["N", 0.3316, 0.4985, 0.0135], ["N", 0.5031, 0.8345, 0.0145], ["N", 0.5, 0.3311, 0.0147], ["N", 0.6627, 0.6633, 0.0133], ["N", 0.8365, 0.0009, 0.0137], ["N", 0.6694, 0.1657, 0.0136], ["N", 0.8322, 0.4975, 0.014], ["N", 0.9985, 0.8309, 0.0143], ["N", 0.0002, 0.3322, 0.0132], ["Ga", 0.1663, 0.6669, 0.0574], ["Ga", 0.3333, 0.9996, 0.057], ["Ga", 0.166, 0.1662, 0.0566], ["Ga", 0.333, 0.4995, 0.0569], ["Ga", 0.501, 0.8341, 0.0573], ["Ga", 0.5, 0.3329, 0.0573], ["Ga", 0.6659, 0.6662, 0.0569], ["Ga", 0.8345, 0.0007, 0.0566], ["Ga", 0.6674, 0.1665, 0.0568], ["Ga", 0.8331, 0.4997, 0.0571], ["Ga", 0.0001, 0.8335, 0.057], ["Ga", 0.9999, 0.3328, 0.0567], ["N", 0.0, 0.5, 0.0714], ["N", 0.1667, 0.8333, 0.0714], ["N", 0.0, 0.0, 0.0714], ["N", 0.1667, 0.3333, 0.0714], ["N", 0.3333, 0.6667, 0.0714], ["N", 0.3333, 0.1667, 0.0714], ["N", 0.5, 0.5, 0.0714], ["N", 0.6667, 0.8333, 0.0714], ["N", 0.5, 0.0, 0.0714], ["N", 0.6667, 0.3333, 0.0714], ["N", 0.8333, 0.6667, 0.0714], ["N", 0.8333, 0.1667, 0.0714], ["Ga", 0.0, 0.5, 0.1145], ["Ga", 0.1667, 0.8333, 0.1145], ["Ga", 0.0, 0.0, 0.1145], ["Ga", 0.1667, 0.3333, 0.1145], ["Ga", 0.3333, 0.6667, 0.1145], ["Ga", 0.3333, 0.1667, 0.1145], ["Ga", 0.5, 0.5, 0.1145], ["Ga", 0.6667, 0.8333, 0.1145], ["Ga", 0.5, 0.0, 0.1145], ["Ga", 0.6667, 0.3333, 0.1145], ["Ga", 0.8333, 0.6667, 0.1145], ["Ga", 0.8333, 0.1667, 0.1145], ["N", 0.1667, 0.6667, 0.1286], ["N", 0.3333, 1.0, 0.1286], ["N", 0.1667, 0.1667, 0.1286], ["N", 0.3333, 0.5, 0.1286], ["N", 0.5, 0.8333, 0.1286], ["N", 0.5, 0.3333, 0.1286], ["N", 0.6667, 0.6667, 0.1286], ["N", 0.8333, 1.0, 0.1286], ["N", 0.6667, 0.1667, 0.1286], ["N", 0.8333, 0.5, 0.1286], ["N", 0.0, 0.8333, 0.1286], ["N", 1.0, 0.3333, 0.1286], ["Ga", 0.1667, 0.6667, 0.1718], ["Ga", 0.3333, 1.0, 0.1718], ["Ga", 0.1667, 0.1667, 0.1718], ["Ga", 0.3333, 0.5, 0.1718], ["Ga", 0.5, 0.8333, 0.1718], ["Ga", 0.5, 0.3333, 0.1718], ["Ga", 0.6667, 0.6667, 0.1718], ["Ga", 0.8333, 1.0, 0.1718], ["Ga", 0.6667, 0.1667, 0.1718], ["Ga", 0.8333, 0.5, 0.1718], ["Ga", 0.0, 0.8333, 0.1718], ["Ga", 1.0, 0.3333, 0.1718], ["N", 0.0, 0.5, 0.1859], ["N", 0.1667, 0.8333, 0.1859], ["N", 0.0, 0.0, 0.1859], ["N", 0.1667, 0.3333, 0.1859], ["N", 0.3333, 0.6667, 0.1859], ["N", 0.3333, 0.1667, 0.1859], ["N", 0.5, 0.5, 0.1859], ["N", 0.6667, 0.8333, 0.1859], ["N", 0.5, 0.0, 0.1859], ["N", 0.6667, 0.3333, 0.1859], ["N", 0.8333, 0.6667, 0.1859], ["N", 0.8333, 0.1667, 0.1859], ["Ga", 0.0, 0.5, 0.229], ["Ga", 0.1667, 0.8333, 0.229], ["Ga", 0.0, 0.0, 0.229], ["Ga", 0.1667, 0.3333, 0.229], ["Ga", 0.3333, 0.6667, 0.229], ["Ga", 0.3333, 0.1667, 0.229], ["Ga", 0.5, 0.5, 0.229], ["Ga", 0.6667, 0.8333, 0.229], ["Ga", 0.5, 0.0, 0.229], ["Ga", 0.6667, 0.3333, 0.229], ["Ga", 0.8333, 0.6667, 0.229], ["Ga", 0.8333, 0.1667, 0.229], ["N", 0.1667, 0.6667, 0.2432], ["N", 0.3333, 1.0, 0.2432], ["N", 0.1667, 0.1667, 0.2432], ["N", 0.3333, 0.5, 0.2432], ["N", 0.5, 0.8333, 0.2432], ["N", 0.5, 0.3333, 0.2432], ["N", 0.6667, 0.6667, 0.2432], ["N", 0.8333, 1.0, 0.2432], ["N", 0.6667, 0.1667, 0.2432], ["N", 0.8333, 0.5, 0.2432], ["N", 0.0, 0.8333, 0.2432], ["N", 1.0, 0.3333, 0.2432], ["H", 0.3333, 1.0, 0.2656], ["H", 0.1667, 0.1667, 0.2656], ["H", 0.3333, 0.5, 0.2656], ["H", 0.5, 0.8333, 0.2656], ["H", 0.6667, 0.6667, 0.2656], ["H", 0.6667, 0.1667, 0.2656], ["H", 0.8333, 0.5, 0.2656], ["H", 0.0, 0.8333, 0.2656], ["H", 1.0, 0.3333, 0.2656], ["O", 0.2096, 0.3293, 0.6594], ["O", 0.7372, 0.6817, 0.7603], ["O", 0.5033, 0.4487, 0.7585], ["Ti", 0.9419, 0.0642, 0.7576], ["O", 0.9865, 0.3655, 0.8999], ["N", 0.3466, 0.9948, 0.9151], ["Ti", 0.6749, 0.6671, 0.6797], ["Ti", 0.6782, 0.9782, 0.9304], ["O", 0.9004, 0.5895, 0.7555], ["Ti", 0.6749, 0.1926, 0.6817], ["Ti", 0.2559, 0.5689, 0.8016], ["N", 0.1619, 0.8224, 0.9573], ["Ti", 0.1914, 0.0121, 0.937], ["Ti", 0.4913, 0.8309, 0.7173], ["N", 0.3235, 0.161, 0.9583], ["O", 0.2904, 0.0779, 0.8592], ["O", 0.6629, 0.3071, 0.7588], ["Ti", 0.3171, 0.3266, 0.938], ["Ti", 0.8726, 0.7245, 0.7273], ["Ti", 0.0876, 0.6475, 0.747], ["N", 0.6913, 0.3401, 0.6587], ["O", 0.7931, 0.6283, 0.6563], ["O", 0.7148, 0.8363, 0.6566], ["Ga", 0.1232, 0.308, 0.8181], ["O", 0.3445, 0.701, 0.9619], ["Ti", 0.1343, 0.5668, 0.8719], ["O", 0.5105, 0.0045, 0.9589], ["N", 0.7135, 0.5654, 0.7097], ["O", 0.9989, 0.54, 0.6602], ["O", 0.1281, 0.576, 0.7784], ["O", 0.9286, 0.0987, 0.7184], ["Ti", 0.4077, 0.0732, 0.8183], ["O", 0.5118, 0.1351, 0.7085], ["Ga", 0.8114, 0.2517, 0.8806], ["O", 0.5006, 0.2556, 0.8185], ["O", 0.3672, 0.1539, 0.757], ["O", 0.2137, 0.9952, 0.8051], ["O", 0.7214, 0.5932, 0.8618], ["O", 0.2674, 0.4125, 0.7874], ["O", 0.2843, 0.6118, 0.661], ["O", 0.0129, 0.051, 0.6625], ["O", 0.9385, 0.9716, 0.824], ["O", 0.8359, 0.5254, 0.912], ["O", 0.6988, 0.8568, 0.9597], ["O", 0.9868, 0.5788, 0.8623], ["Ti", 0.3468, 0.8192, 0.9356], ["Ti", 0.5707, 0.622, 0.7421], ["Ga", 0.9918, 0.3363, 0.9402], ["O", 0.1821, 0.8366, 0.7521], ["O", 0.2065, 0.0376, 0.7088], ["O", 0.8202, 0.6515, 0.9595], ["Ti", 0.5245, 0.1613, 0.9302], ["O", 0.6721, 0.1451, 0.9105], ["Ga", 0.352, 0.0054, 0.6826], ["O", 0.1445, 0.1571, 0.7603], ["O", 0.465, 0.989, 0.8483], ["O", 0.9718, 0.1959, 0.7949], ["O", 0.4724, 0.3955, 0.8578], ["O", 0.6427, 0.6154, 0.9154], ["O", 0.6511, 0.9626, 0.6994], ["O", 0.9984, 0.496, 0.959], ["Ti", 0.538, 0.5642, 0.8816], ["Ti", 0.0267, 0.6645, 0.9368], ["O", 0.9769, 0.9117, 0.751], ["O", 0.7351, 0.4974, 0.8067], ["Ti", 0.6833, 0.4825, 0.9333], ["O", 0.802, 0.3406, 0.7051], ["O", 0.2008, 0.8441, 0.6597], ["O", 0.4673, 0.4524, 0.9593], ["O", 0.3941, 0.7485, 0.8072], ["Ga", 0.3253, 0.9371, 0.8764], ["O", 0.532, 0.3145, 0.9126], ["Ti", 0.521, 0.1363, 0.7506], ["O", 0.0322, 0.8339, 0.8566], ["Ti", 0.8181, 0.4874, 0.6835], ["O", 0.3103, 0.1464, 0.6599], ["N", 0.1663, 0.481, 0.8376], ["O", 0.1677, 0.2065, 0.8448], ["Ti", 0.6404, 0.4034, 0.8405], ["N", 0.4996, 0.6505, 0.7042], ["O", 0.5085, 0.7356, 0.7565], ["Ga", 0.472, 0.8165, 0.8451], ["O", 0.5101, 0.0467, 0.791], ["O", 0.3524, 0.4183, 0.9004], ["O", 0.8473, 0.1558, 0.8518], ["O", 0.3448, 0.8374, 0.6998], ["O", 0.0031, 0.6884, 0.7055], ["Ti", 0.1776, 0.0004, 0.7494], ["O", 0.8482, 0.1727, 0.9568], ["Ti", 0.1549, 0.6767, 0.6832], ["Ti", 0.8294, 0.0512, 0.8201], ["O", 0.2108, 0.1588, 0.9088], ["O", 0.4974, 0.5223, 0.6577], ["O", 0.2881, 0.34, 0.7113], ["O", 0.5071, 0.8564, 0.9145], ["O", 0.8001, 0.9481, 0.9108], ["O", 0.968, 0.7862, 0.9121], ["Ti", 0.9015, 0.6737, 0.8766], ["O", 0.1646, 0.6668, 0.9138], ["O", 0.5042, 0.6871, 0.8649], ["O", 0.7684, 0.9907, 0.7745], ["O", 0.1626, 0.336, 0.9558], ["N", 0.0034, 0.9679, 0.9563], ["Ti", 0.3014, 0.2513, 0.8738], ["O", 0.1643, 0.5898, 0.717], ["O", 0.5065, 0.0475, 0.6574], ["O", 0.5214, 0.9582, 0.7463], ["O", 0.8058, 0.1401, 0.6608], ["O", 0.7214, 0.3287, 0.8603], ["O", 0.2806, 0.7511, 0.8645], ["Ga", 0.5629, 0.8968, 0.7832], ["Ti", 0.8226, 0.9982, 0.6854], ["Ti", 0.1056, 0.9942, 0.8355], ["O", 0.8133, 0.8276, 0.7036], ["Ti", 0.7135, 0.4869, 0.7686], ["O", 0.6518, 0.3259, 0.9592], ["Ti", 0.1872, 0.1722, 0.6828], ["Ti", 0.3519, 0.5036, 0.6821], ["O", 0.6397, 0.9131, 0.8222], ["Ti", 0.8486, 0.8412, 0.9368], ["Ga", 0.3126, 0.3181, 0.7545]]}, "definitions": "The barrier for holes is the channel's valence edge less the insulator's, and that for electrons is the insulator's conduction edge less the channel's. By our own rule, the glass's valence edge passes over one filled level for every 20 anions, which in oxides usually puts it 0.2 to 0.7 eV under the highest, and with nitrogen can put it further. Its conduction edge passes over up to as many empty levels that are spread over fewer than ten atoms.", "run_times": ["r²SCAN and HSE06 on the channel's crystal (4 atoms): 11 s on 16 vCPUs (Intel Xeon).", "melt, quench and vibrations of the glass with PET-MAD, 6 runs (112 atoms): 2,235 to 2,760 s each on 4 vCPUs (AMD EPYC).", "r²SCAN relaxation of the glass in the DFT code, 6 runs (112 atoms): 263 to 817 s each on 16 vCPUs (Intel Xeon).", "levels of the glass in the DFT code, once with HSE06 and twice with dielectric-dependent PBE0, 6 runs (112 atoms): 540 to 1,491 s each on 16 vCPUs (Intel Xeon).", "melt and quench of the insulator on the channel with PET-MAD, 10 runs (289 atoms): 580 to 1,475 s each on 16 vCPUs (AMD EPYC, Intel Xeon).", "r²SCAN relaxation of the stack in the DFT code, 10 runs (379 atoms): 404 to 750 s each on 16 vCPUs (Intel Xeon)."]}